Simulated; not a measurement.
{"series": "on several surfaces: first TaCl₅ binds at X–H and loses Cl as HCl; then H₂O replaces the grafted group's Cl with OH, releasing HCl (four times); and in this step the grafted group loses OH as H₂O to another X–H", "what_changes": "the surface", "about": "These values are gathered from the members' own records, and the series may have further members that aren't given here. A pair of members is compared in the methods that have both. The methods disagree on it if two put it in opposite orders, each by more than any stated margin, and it's otherwise too close to tell if one is within that margin. Signs are counted likewise. A percentage is null where the mean size is within the margin. Agreement between methods doesn't show that they're right.", "quantities": [{"quantity": "the barrier from the lowest earlier minimum on the surface to the saddle, in eV", "methods_and_checks": [{"for": ["amorphous SiO₂ with 4.1 OH per nm²"], "about": "Plane-wave PAW DFT on slabs in VASP 6.6.1, with no zero-point terms. A learned potential proposed the structures, r²SCAN+rVV10 converged them, and any other method is a single point on those. This sort of step hasn't been checked against measurements. Where 17 of our saddles' energies from the gas were set against experiments, mostly for small molecules on silicon and metals, r²SCAN+rVV10 was off by 0.38 eV on average (70% of their mean size), and too low in 16. On the same structures the error was 0.30 eV (55%) in rev-vdW-DF2, 0.28 eV (51%) in RPBE. These checks, and any counts of repeated searches, are from calculations in our DFT code, another code. On our DFT code's structures for 81 cases, VASP's barriers and energies differed from that code's by a mean 0.016 eV in r²SCAN+rVV10 (1.4% of their mean size), by 0.009 eV or less in HSE06-D3(BJ) and RPBE (under 1%), and by 0.031 eV in rev-vdW-DF2 (3%). In the 38 quickest of 64 cases that were repeated whole, r²SCAN+rVV10's values differed by a median 0.013 eV (1%). But three of those searches ended with another path or site, and had values up to fourfold, or 1.5 eV, apart. RPBE has no dispersion term, so can put a state that dispersion binds, as it does a large adsorbed molecule, far too high. The methods' agreement is therefore also counted without it. A value “on a cluster” is a hybrid's on the slab, corrected to the named method on a cluster that is cut from it, and so isn't independent of that hybrid's."}, {"for": ["hydroxylated α-Al₂O₃(0001), with 15.3 bridging OH per nm²"], "about": "Plane-wave PAW DFT on slabs in VASP 6.6.1, with no zero-point terms. A learned potential proposed the structures, r²SCAN+rVV10 converged them, and any other method is a single point on those. This sort of step hasn't been checked against measurements. Where 17 of our saddles' energies from the gas were set against experiments, mostly for small molecules on silicon and metals, r²SCAN+rVV10 was off by 0.38 eV on average (70% of their mean size), and too low in 16. On the same structures the error was 0.30 eV (55%) in rev-vdW-DF2, 0.28 eV (51%) in RPBE. These checks, and any counts of repeated searches, are from calculations in our DFT code, another code. On our DFT code's structures for 81 cases, VASP's barriers and energies differed from that code's by a mean 0.016 eV in r²SCAN+rVV10 (1.4% of their mean size), by 0.009 eV or less in HSE06-D3(BJ) and RPBE (under 1%), and by 0.031 eV in rev-vdW-DF2 (3%). In the 38 quickest of 64 cases that were repeated whole, r²SCAN+rVV10's values differed by a median 0.013 eV (1%). But three of those searches ended with another path or site, and had values up to fourfold, or 1.5 eV, apart. RPBE has no dispersion term, so can put a state that dispersion binds, as it does a large adsorbed molecule, far too high. The methods' agreement is therefore also counted without it."}], "members": [{"member": "amorphous SiO₂ with 4.1 OH per nm²", "note": "Its first exchange was kept to paired silanols, and so may be at another site than that exchange's own record has. It lies at whichever site of one amorphous patch its own search chose, so a difference from another member can be that of their sites.", "r²SCAN+rVV10": 0.55, "HSE06-D3(BJ)": 0.57, "rev-vdW-DF2": 0.53, "RPBE": 0.55, "ωB97M-V on a cluster": 0.65}, {"member": "hydroxylated α-Al₂O₃(0001), with 15.3 bridging OH per nm²", "r²SCAN+rVV10": 0.51, "HSE06-D3(BJ)": 0.54, "rev-vdW-DF2": 0.48, "RPBE": 0.55}], "agreement": {"margin": 0.03, "all methods but RPBE and ωB97M-V on a cluster": {"on_each_member's_sign": {"agree": 2, "disagree": 0}, "on_each_pair's_order": {"agree": 0, "disagree": 0, "too_close_to_tell": 1}}, "all methods": {"on_each_member's_sign": {"agree": 2, "disagree": 0}, "on_each_pair's_order": {"agree": 0, "disagree": 0, "too_close_to_tell": 1}}, "HSE06-D3(BJ) against r²SCAN+rVV10": {"on_each_member's_sign": {"agree": 2, "disagree": 0}, "on_each_pair's_order": {"agree": 0, "disagree": 0, "too_close_to_tell": 1}, "mean_difference": 0.025, "mean_absolute_difference_as_percent_of_the_mean_size": 4.7, "mean_absolute_difference_in_changes_between_members_as_percent_of_their_mean_size": 25.0}, "rev-vdW-DF2 against r²SCAN+rVV10": {"on_each_member's_sign": {"agree": 2, "disagree": 0}, "on_each_pair's_order": {"agree": 1, "disagree": 0}, "mean_difference": -0.025, "mean_absolute_difference_as_percent_of_the_mean_size": 4.7, "mean_absolute_difference_in_changes_between_members_as_percent_of_their_mean_size": 25.0}, "RPBE against r²SCAN+rVV10": {"on_each_member's_sign": {"agree": 2, "disagree": 0}, "on_each_pair's_order": {"agree": 0, "disagree": 0, "too_close_to_tell": 1}, "mean_difference": 0.02, "mean_absolute_difference_as_percent_of_the_mean_size": 3.8, "mean_absolute_difference_in_changes_between_members_as_percent_of_their_mean_size": 100.0}}}, {"quantity": "the largest rise on the whole way from the reactants to the products, any desorption included, in eV", "methods_and_checks": [{"for": ["amorphous SiO₂ with 4.1 OH per nm²"], "about": "Plane-wave PAW DFT on slabs in VASP 6.6.1, with no zero-point terms. A learned potential proposed the structures, r²SCAN+rVV10 converged them, and any other method is a single point on those. This sort of step hasn't been checked against measurements. Where 17 of our saddles' energies from the gas were set against experiments, mostly for small molecules on silicon and metals, r²SCAN+rVV10 was off by 0.38 eV on average (70% of their mean size), and too low in 16. On the same structures the error was 0.30 eV (55%) in rev-vdW-DF2, 0.28 eV (51%) in RPBE. These checks, and any counts of repeated searches, are from calculations in our DFT code, another code. On our DFT code's structures for 81 cases, VASP's barriers and energies differed from that code's by a mean 0.016 eV in r²SCAN+rVV10 (1.4% of their mean size), by 0.009 eV or less in HSE06-D3(BJ) and RPBE (under 1%), and by 0.031 eV in rev-vdW-DF2 (3%). In the 38 quickest of 64 cases that were repeated whole, r²SCAN+rVV10's values differed by a median 0.013 eV (1%). But three of those searches ended with another path or site, and had values up to fourfold, or 1.5 eV, apart. RPBE has no dispersion term, so can put a state that dispersion binds, as it does a large adsorbed molecule, far too high. The methods' agreement is therefore also counted without it. A value “on a cluster” is a hybrid's on the slab, corrected to the named method on a cluster that is cut from it, and so isn't independent of that hybrid's."}, {"for": ["hydroxylated α-Al₂O₃(0001), with 15.3 bridging OH per nm²"], "about": "Plane-wave PAW DFT on slabs in VASP 6.6.1, with no zero-point terms. A learned potential proposed the structures, r²SCAN+rVV10 converged them, and any other method is a single point on those. This sort of step hasn't been checked against measurements. Where 17 of our saddles' energies from the gas were set against experiments, mostly for small molecules on silicon and metals, r²SCAN+rVV10 was off by 0.38 eV on average (70% of their mean size), and too low in 16. On the same structures the error was 0.30 eV (55%) in rev-vdW-DF2, 0.28 eV (51%) in RPBE. These checks, and any counts of repeated searches, are from calculations in our DFT code, another code. On our DFT code's structures for 81 cases, VASP's barriers and energies differed from that code's by a mean 0.016 eV in r²SCAN+rVV10 (1.4% of their mean size), by 0.009 eV or less in HSE06-D3(BJ) and RPBE (under 1%), and by 0.031 eV in rev-vdW-DF2 (3%). In the 38 quickest of 64 cases that were repeated whole, r²SCAN+rVV10's values differed by a median 0.013 eV (1%). But three of those searches ended with another path or site, and had values up to fourfold, or 1.5 eV, apart. RPBE has no dispersion term, so can put a state that dispersion binds, as it does a large adsorbed molecule, far too high. The methods' agreement is therefore also counted without it."}], "members": [{"member": "amorphous SiO₂ with 4.1 OH per nm²", "note": "Its first exchange was kept to paired silanols, and so may be at another site than that exchange's own record has. It lies at whichever site of one amorphous patch its own search chose, so a difference from another member can be that of their sites.", "r²SCAN+rVV10": 0.77, "HSE06-D3(BJ)": 0.58, "rev-vdW-DF2": 0.58, "RPBE": 0.55, "ωB97M-V on a cluster": 0.67}, {"member": "hydroxylated α-Al₂O₃(0001), with 15.3 bridging OH per nm²", "r²SCAN+rVV10": 0.85, "HSE06-D3(BJ)": 0.68, "rev-vdW-DF2": 0.69, "RPBE": 0.55}], "agreement": {"margin": 0.03, "all methods but RPBE and ωB97M-V on a cluster": {"on_each_member's_sign": {"agree": 2, "disagree": 0}, "on_each_pair's_order": {"agree": 1, "disagree": 0}}, "all methods": {"on_each_member's_sign": {"agree": 2, "disagree": 0}, "on_each_pair's_order": {"agree": 0, "disagree": 0, "too_close_to_tell": 1}}, "HSE06-D3(BJ) against r²SCAN+rVV10": {"on_each_member's_sign": {"agree": 2, "disagree": 0}, "on_each_pair's_order": {"agree": 1, "disagree": 0}, "mean_difference": -0.18, "mean_absolute_difference_as_percent_of_the_mean_size": 22.2, "mean_absolute_difference_in_changes_between_members_as_percent_of_their_mean_size": 25.0}, "rev-vdW-DF2 against r²SCAN+rVV10": {"on_each_member's_sign": {"agree": 2, "disagree": 0}, "on_each_pair's_order": {"agree": 1, "disagree": 0}, "mean_difference": -0.175, "mean_absolute_difference_as_percent_of_the_mean_size": 21.6, "mean_absolute_difference_in_changes_between_members_as_percent_of_their_mean_size": 37.5}, "RPBE against r²SCAN+rVV10": {"on_each_member's_sign": {"agree": 2, "disagree": 0}, "on_each_pair's_order": {"agree": 0, "disagree": 0, "too_close_to_tell": 1}, "mean_difference": -0.26, "mean_absolute_difference_as_percent_of_the_mean_size": 32.1, "mean_absolute_difference_in_changes_between_members_as_percent_of_their_mean_size": 100.0}}}, {"quantity": "the reaction energy, in eV", "methods_and_checks": [{"for": ["amorphous SiO₂ with 4.1 OH per nm²"], "about": "Plane-wave PAW DFT on slabs in VASP 6.6.1, with no zero-point terms. A learned potential proposed the structures, r²SCAN+rVV10 converged them, and any other method is a single point on those. This sort of step hasn't been checked against measurements. Where 17 of our saddles' energies from the gas were set against experiments, mostly for small molecules on silicon and metals, r²SCAN+rVV10 was off by 0.38 eV on average (70% of their mean size), and too low in 16. On the same structures the error was 0.30 eV (55%) in rev-vdW-DF2, 0.28 eV (51%) in RPBE. These checks, and any counts of repeated searches, are from calculations in our DFT code, another code. On our DFT code's structures for 81 cases, VASP's barriers and energies differed from that code's by a mean 0.016 eV in r²SCAN+rVV10 (1.4% of their mean size), by 0.009 eV or less in HSE06-D3(BJ) and RPBE (under 1%), and by 0.031 eV in rev-vdW-DF2 (3%). In the 38 quickest of 64 cases that were repeated whole, r²SCAN+rVV10's values differed by a median 0.013 eV (1%). But three of those searches ended with another path or site, and had values up to fourfold, or 1.5 eV, apart. RPBE has no dispersion term, so can put a state that dispersion binds, as it does a large adsorbed molecule, far too high. The methods' agreement is therefore also counted without it. A value “on a cluster” is a hybrid's on the slab, corrected to the named method on a cluster that is cut from it, and so isn't independent of that hybrid's."}, {"for": ["hydroxylated α-Al₂O₃(0001), with 15.3 bridging OH per nm²"], "about": "Plane-wave PAW DFT on slabs in VASP 6.6.1, with no zero-point terms. A learned potential proposed the structures, r²SCAN+rVV10 converged them, and any other method is a single point on those. This sort of step hasn't been checked against measurements. Where 17 of our saddles' energies from the gas were set against experiments, mostly for small molecules on silicon and metals, r²SCAN+rVV10 was off by 0.38 eV on average (70% of their mean size), and too low in 16. On the same structures the error was 0.30 eV (55%) in rev-vdW-DF2, 0.28 eV (51%) in RPBE. These checks, and any counts of repeated searches, are from calculations in our DFT code, another code. On our DFT code's structures for 81 cases, VASP's barriers and energies differed from that code's by a mean 0.016 eV in r²SCAN+rVV10 (1.4% of their mean size), by 0.009 eV or less in HSE06-D3(BJ) and RPBE (under 1%), and by 0.031 eV in rev-vdW-DF2 (3%). In the 38 quickest of 64 cases that were repeated whole, r²SCAN+rVV10's values differed by a median 0.013 eV (1%). But three of those searches ended with another path or site, and had values up to fourfold, or 1.5 eV, apart. RPBE has no dispersion term, so can put a state that dispersion binds, as it does a large adsorbed molecule, far too high. The methods' agreement is therefore also counted without it."}], "members": [{"member": "amorphous SiO₂ with 4.1 OH per nm²", "note": "Its first exchange was kept to paired silanols, and so may be at another site than that exchange's own record has. It lies at whichever site of one amorphous patch its own search chose, so a difference from another member can be that of their sites.", "r²SCAN+rVV10": 0.75, "HSE06-D3(BJ)": 0.56, "rev-vdW-DF2": 0.58, "RPBE": -0.12, "ωB97M-V on a cluster": 0.63}, {"member": "hydroxylated α-Al₂O₃(0001), with 15.3 bridging OH per nm²", "r²SCAN+rVV10": 0.48, "HSE06-D3(BJ)": 0.36, "rev-vdW-DF2": 0.36, "RPBE": -0.01}], "agreement": {"margin": 0.03, "all methods but RPBE and ωB97M-V on a cluster": {"on_each_member's_sign": {"agree": 2, "disagree": 0}, "on_each_pair's_order": {"agree": 1, "disagree": 0}}, "all methods": {"on_each_member's_sign": {"agree": 0, "disagree": 1, "too_close_to_tell": 1}, "on_each_pair's_order": {"agree": 0, "disagree": 1}}, "HSE06-D3(BJ) against r²SCAN+rVV10": {"on_each_member's_sign": {"agree": 2, "disagree": 0}, "on_each_pair's_order": {"agree": 1, "disagree": 0}, "mean_difference": -0.155, "mean_absolute_difference_as_percent_of_the_mean_size": 25.2, "mean_absolute_difference_in_changes_between_members_as_percent_of_their_mean_size": 25.9}, "rev-vdW-DF2 against r²SCAN+rVV10": {"on_each_member's_sign": {"agree": 2, "disagree": 0}, "on_each_pair's_order": {"agree": 1, "disagree": 0}, "mean_difference": -0.145, "mean_absolute_difference_as_percent_of_the_mean_size": 23.6, "mean_absolute_difference_in_changes_between_members_as_percent_of_their_mean_size": 18.5}, "RPBE against r²SCAN+rVV10": {"on_each_member's_sign": {"agree": 0, "disagree": 1, "too_close_to_tell": 1}, "on_each_pair's_order": {"agree": 0, "disagree": 1}, "mean_difference": -0.68, "mean_absolute_difference_as_percent_of_the_mean_size": 110.6, "mean_absolute_difference_in_changes_between_members_as_percent_of_their_mean_size": 140.7}}}]}